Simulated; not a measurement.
{"formula": "Ti6CoTe2", "space_group": "P-62m", "property": "Bader charges", "method": {"name": "r²SCAN, with Bader's analysis of the density", "program": "our DFT code", "known_error": "In our tests on over 100 crystals, our DFT code's and VASP's mean charges of an element differed by 0.01 e in the median, and by about 0.3 e at most, in perchlorates, where our DFT code's match a calculation with all the electrons."}, "notes": ["Sites are numbered by element in the order of the structure's list, and are given only where an element's atoms differ by 0.05 e or more.", "A Bader charge is not an oxidation state: in a salt it's usually smaller, and in an alloy it also counts how the atoms share the space.", "Our own script averages the atoms' charges, and gives any maximum of the density on a bond between two like atoms of a non-metal or metalloid to those atoms.", "Electrons between the atoms, as in an electride, count as an atom's unless the density has a maximum there.", "The values leave out spin–orbit coupling."], "values": {"mean_charges_e": {"Ti": 0.98, "Co": -2.35, "Te": -1.76}, "charges_of_unlike_sites_e": {"Ti1": 0.95, "Ti2": 1.01}, "mean_basin_volumes_Å3": {"Ti": 12.7, "Co": 21.5, "Te": 28.7}}, "structure": {"cell": {"a": 7.209, "c": 3.447}, "sites": [["Ti", "3f", 0.3972, 0, 0], ["Ti", "3g", 0.7646, 0, 0.5], ["Co", "1a", 0, 0, 0], ["Te", "2d", "1/3", "2/3", 0.5]], "relaxed_in": "r²SCAN", "starting_structure": "a calculated one from the Open Quantum Materials Database"}, "ground_state": {"method": "r²SCAN", "program": "our DFT code", "energy_above_hull_meV_per_atom": 26, "magnetic_order": "none"}, "run_times": {"this_property": ["Our DFT code, r²SCAN single point with Bader charges (9 atoms, 686 k-points): 54 s on 4 vCPUs (AMD EPYC)."]}}